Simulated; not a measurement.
{"formula": "ScCo2", "space_group": "Fd-3m", "property": "relaxed structure and ground state", "method": {"name": "PBE", "program": "dft", "in_general": "The crystal is relaxed with density functional theory in a plane-wave PAW code, using PBE, a GGA functional, with spin. DFT starts from a learned potential's guess (PET-MAD or PET-OMat) where that lies near the starting structure, and from the starting structure too where the guess goes far. A few collinear magnetic orders are tried wherever a moment survives, and the relaxation keeps the starting symmetry unless such an order lowers it. All this is at 0 K, for perfectly ordered crystals, without zero-point energy, spin–orbit coupling, a Hubbard U or long-range dispersion forces."}, "structure": {"origin_choice": 2, "cell": {"a": 6.894}, "sites": [["Sc", "8a", 0.125, 0.125, 0.125], ["Co", "16d", 0.5, 0.5, 0.5]], "relaxed_in": "PBE", "starting_structure": "a measured one from the Crystallography Open Database", "before_relaxation": {"space_group": "Fd-3m", "origin_choice": 2, "cell": {"a": 6.89}, "sites": [["Sc", "8a", 0.125, 0.125, 0.125], ["Co", "16d", 0.5, 0.5, 0.5]]}}, "values": {"volume_Å3_per_atom": 13.65, "density_g_per_cm3": 6.6, "formation_energy_eV_per_atom": -0.355, "band_gap_eV": 0.0, "magnetic_order": "ferromagnetic", "net_spin_moment_μB_per_formula_unit": 1.78, "largest_atomic_spin_moment_μB": 1.13}, "measured": ["Measured at an unlisted temperature: a = 6.890 Å (Voprosy Teorii i Primeneniya Redkozem Metal., Akad. Nauk SSSR 1983, 153, 1964; COD 1524430). The relaxed volume is 0.2% larger."], "notes_on_the_results": {"notes": ["Relaxed ScCo₂: space group Fd-3m, 6 atoms in the primitive cell, 13.65 Å³ per atom, 6.60 g/cm³", "Neighbours: Sc has 12 Co at 2.86 Å and 4 Sc at 2.99 Å. Co has 6 Co at 2.44 Å and 6 Sc at 2.86 Å [icosahedron].", "Formation energy: −0.355 eV per atom, from hcp Sc (space group P6_3/mmc) and ferromagnetic hcp Co (space group P6_3/mmc).", "Magnetism: ferromagnetic, with a net moment of 1.78 μB per formula unit (μ₀M = 0.505 T). The moments within atomic spheres, whose radii are about 0.4 of each atom's shortest bond and so grow with it, are Sc −0.24, Co 1.13 μB.", "This is the lowest state found from six collinear starts. On the structure relaxed from parallel spins, rougher runs with fewer k-points give the states these energies in meV per Co, by the share of Co–Co pairs that are opposed: parallel, 0; none at 2.44 Å and half at 4.22 Å (0.9 μB on only 3/4 of the Co), +20; 1/3 at 2.44 Å and 2/3 at 4.22 Å (0.5 μB on Co), +29; no moments, +30. With each relaxed and with the full k-points, the best other state lies 15.8 meV per Co higher.", "Band gap (PBE): none, so it is a metal. The density of states at the Fermi level, averaged over about 0.1 eV, is 0.97 per eV per atom. Its spin polarisation is 52%, in favour of the minority spin."]}, "run_times": {"this_calculation": ["PBE single point, 9 runs: from 4 s (6 atoms, 5×5×5 k-mesh, spin-polarised) to 27 s (12 atoms, 256 k-points, spin-polarised, light settings) on 4 vCPUs (AMD EPYC), summing to 1.7 min.", "PBE relaxation (6 atoms, 8×8×8 k-mesh, spin-polarised, 5 steps): 7 s on 4 vCPUs (AMD EPYC).", "PBE relaxation (12 atoms, 256 k-points, spin-polarised, 6 steps): 17 s on 16 vCPUs (Intel Xeon).", "PBE single point, 2 runs (spin-polarised, light settings): 18 s (12 atoms, 216 k-points) and 22 s (6 atoms, 7×7×7 k-mesh) on 4 vCPUs (AMD EPYC).", "PBE single point (6 atoms, 7×7×7 k-mesh, spin-polarised, light settings): 32 s on 16 vCPUs (Intel Xeon).", "PBE single point with band energies (6 atoms, 10×10×10 k-mesh, bands at 108 k-points, spin-polarised): 9 s on 4 vCPUs (AMD EPYC).", "Together these used 24 vCPU-minutes."]}}